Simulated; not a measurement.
{"formula": "BiSnF5", "space_group": "Cm", "property": "band gap under pressure", "method": {"name": "r²SCAN, from cells of slightly less and more volume with the shape and atoms relaxed, at 0 K", "program": "dft", "known_error": "In our tests of r²SCAN on nine mostly stiff crystals without moments, the gap's dE/d ln V was on average 1.0 eV from the measured one and its dE/dP 7 meV per GPa, though a soft crystal's error per GPa can be many times that."}, "notes": ["The slopes leave out spin–orbit coupling, which can change them.", "The remaining notes are on the crystal's structure and ground state.", "Without spin–orbit coupling, the gap in r²SCAN of a compound of Pb, Bi or Po can be far wider than the real one, as it is in PbTe and Bi₂Te₃.", "With spin–orbit coupling a gap in r²SCAN is usually too narrow, so it needn't be nearer the real one than the gap without."], "values": {"gap_slope_with_pressure_meV_per_GPa": -52.6, "gap_slope_with_log_volume_eV": 1.23, "least_direct_gap_slope_with_log_volume_eV": 1.59, "hydrostatic_bulk_modulus_GPa": 23.3}, "structure": {"cell": {"a": 7.909, "b": 3.826, "c": 7.828, "beta": 113.34}, "sites": [["Bi", "2a", 0, 0, 0], ["Sn", "2a", 0.3661, 0, 0.4793], ["F", "2a", 0.0601, 0, 0.3062], ["F", "2a", 0.2724, 0, 0.9838], ["F", "2a", 0.4879, 0, 0.7815], ["F", "2a", 0.6512, 0, 0.1352], ["F", "2a", 0.7818, 0, 0.5717]], "relaxed_in": "r²SCAN", "starting_structure": "a calculated one from the Alexandria database"}, "ground_state": {"method": "r²SCAN", "program": "dft", "energy_above_hull_meV_per_atom": 67, "band_gap_eV": 3.71, "band_gap_with_spin_orbit_eV": 2.82, "magnetic_order": "none"}, "notes_on_the_results": {"notes": ["With 2% less and more volume (steps of 0.02 in ln V), and the shape and atoms relaxed, the pressure changes by +0.51 and −0.42 GPa, which is a bulk modulus of 23.3 GPa. Each 1% of volume changes a by 0.36%, b by 0.16% and c by 0.71%, and the angles too.", "The r²SCAN gap changes by −27 meV when squeezed and by +22 meV when stretched, so dE/d ln V is 1.23 eV and dE/dP is −52.6 meV per GPa.", "The least direct gap changes by −33 meV when squeezed and by +30 meV when stretched, so its dE/d ln V is 1.59 eV and its dE/dP is −68.2 meV per GPa."]}, "run_times": {"this_property": ["r²SCAN relaxation in a fixed cell, 9 runs (7 atoms, 400 k-points): from 9 s (1 step) to 32 s (6 steps) on 16 vCPUs (Intel Xeon), summing to 2.6 min.", "r²SCAN single point with band energies, 3 runs (7 atoms, 100 k-points, bands at 79 k-points): 17 s each on 4 vCPUs (Intel Xeon), summing to 51 s.", "Together these used 45 vCPU-minutes."]}}